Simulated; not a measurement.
{"formula": "Np(OH)2Cl", "space_group": "P2_1/m", "property": "band gap", "method": {"name": "HSE06, without phonons or spin–orbit coupling", "program": "dft", "known_error": "We have no test on such magnets, and in our tests on four magnetic dioxides of actinides HSE06 missed the measured gap by 0.3 eV on average."}, "notes": ["Whether the gap is direct is judged in the zone of the magnetic cell, which is twice as large as the crystal's primitive cell and folds its bands.", "Spin–orbit coupling, which is left out, splits a partly filled f shell, and may change this gap markedly.", "The remaining notes are on the crystal's structure and ground state.", "A partly filled 5f shell has several states in r²SCAN, and a calculation can end in one that is up to 0.1 eV per atom above the lowest, with another gap and another ranking of the magnetic orders.", "The ground state's moments on neptunium are the spins alone, without the orbital moments that spin–orbit coupling brings. The real moments on neptunium, and their order, may be quite different, or they may vanish.", "r²SCAN puts the filled 5f levels of neptunium too high and the empty ones too low, so the real gap may be much wider than r²SCAN's, as it was by 1.5 to 2 eV in our tests of three dioxides.", "r²SCAN can choose the wrong magnetic order, or give one to a crystal that really has none."], "structure": {"cell": {"a": 6.277, "b": 3.929, "c": 6.862, "beta": 114.34}, "sites": [["Np", "2e", 0.1844, 0.25, 0.366], ["O", "2e", 0.0822, 0.25, 0.6687], ["O", "2e", 0.6024, 0.25, 0.4231], ["H", "2e", 0.207, 0.25, 0.8108], ["H", "2e", 0.6057, 0.25, 0.2835], ["Cl", "2e", 0.7458, 0.25, 0.9396]], "relaxed_in": "r²SCAN", "starting_structure": "a calculated one from the Open Quantum Materials Database"}, "values": {"band_gap_eV": 3.65, "gap_type": "indirect, but nearly direct", "least_direct_gap_eV": 3.67, "band_gap_with_spin_orbit_eV": null}, "ground_state": {"method": "r²SCAN", "program": "dft", "energy_above_hull_meV_per_atom": 0, "band_gap_eV": 1.89, "band_gap_with_spin_orbit_eV": 1.7, "magnetic_order": "antiferromagnetic"}, "notes_on_the_results": {"notes": ["HSE06 with spin–orbit coupling isn't set up here for magnets. The change that the coupling makes in r²SCAN would leave a gap of 3.46 eV, but what it does to this partly filled shell there needn't hold in HSE06."]}, "run_times": {"this_property": ["HSE06 single point with band energies, 2 runs (24 atoms, 3×3×3 k-mesh, bands at 9 k-points, spin-polarised): 6.9 to 12 min each on 16 vCPUs.", "PBEsol+U single point, 2 runs (24 atoms, 2×2×2 k-mesh, spin-polarised): 15 to 70 s each on 4 vCPUs (Intel Xeon).", "PBEsol+U search for the lowest filling of the orbitals (24 atoms, 2×2×2 k-mesh, spin-polarised, light settings): 79 s on 4 vCPUs (Intel Xeon).", "Together these used 5.3 vCPU-hours."]}}